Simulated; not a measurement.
{"formula": "CaLa2Mg", "space_group": "P4mm", "property": "plasma frequency and Fermi velocity", "method": {"name": "r²SCAN", "program": "The DFT code and BoltzTraP2 26.3.1", "known_error": "In our tests on 28 metals, its plasma frequencies missed the measured ones by 13% in the median and were mostly too high, most of all in the magnets Fe and FeSn, at 1.7 and 2.6 times the measured."}, "notes": ["BoltzTraP2 interpolated the bands from 1472 irreducible k-points. The sums over the Fermi surface are at 300 K, without spin–orbit coupling. The plasma frequency is Drude's, unscreened. All electrons are taken to have one mean free path λ, which isn't calculated. Correlations that make electrons heavier are left out.", "These are the figures of the magnetic order that is given, and can change much with that order."], "caution": "The crystal's structure or ground state is in some doubt; see the notes after the results.", "structure": {"cell": {"a": 3.806, "c": 9.839}, "sites": [["Ca", "1a", 0, 0, 0], ["La", "1a", 0, 0, 0.4452], ["La", "1b", 0.5, 0.5, 0.7027], ["Mg", "1b", 0.5, 0.5, 0.2193]], "relaxed_in": "r²SCAN", "starting_structure": "a calculated one from the Alexandria database"}, "values": {"plasma_frequency_eV": 2.71, "rms_fermi_velocity_1e5_m_per_s": 3.15, "resistivity_times_mean_free_path_1e-16_ohm_m2": 22.5, "lowest_plasma_frequency_eV": 2.67, "highest_plasma_frequency_eV": 2.79, "resistivity_times_mean_free_path_along_best_axis_1e-16_ohm_m2": 22.2, "resistivity_times_mean_free_path_along_worst_axis_1e-16_ohm_m2": 22.7}, "ground_state": {"method": "r²SCAN", "program": "dft", "energy_above_hull_meV_per_atom": 43, "magnetic_order": "antiferromagnetic"}, "notes_on_the_results": {"notes": ["The plasma frequency is 2.67 eV in the ab plane and 2.79 along c, with a root mean square of 2.71. On their own k-mesh, these sums have 1.01 states per eV and atom at the Fermi level.", "The resistivity times λ is 22.7 × 10⁻¹⁶ Ω m² in the ab plane and 22.2 along c, with a harmonic mean of 22.5.", "The remaining notes are on the crystal's structure and ground state.", "DFT often gives a metal weak moments that the real one lacks, so this one's may not be real."]}, "run_times": {"this_property": ["r²SCAN single point with band energies, 8 runs (8 atoms, 784 k-points, spin-polarised): from 2.1 min (bands at 74 k-points) to 3.5 min (bands at 320 k-points) on 16 vCPUs (AMD EPYC), summing to 21 min.", "BoltzTraP2, band interpolation and Boltzmann transport, 4 runs (8 atoms, 14 bands): from 5 s (74 irreducible k-points) to 15 s (1,472 irreducible k-points) on 4 vCPUs (AMD EPYC), summing to 31 s.", "Together these used 5.6 vCPU-hours."]}}